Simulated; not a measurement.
{"formula": "BiScO3", "space_group": "R3m", "property": "electric field gradients and quadrupole couplings", "method": {"name": "r²SCAN", "program": "dft", "known_error": "In our tests on 74 crystals, 83 quadrupole couplings of various elements lay typically 10% from the measured ones, and within 25% four times in five, though small ones can be far off."}, "notes": ["The gradients are for atoms at rest. Vzz is the tensor's principal value of largest size. A coupling is the size of eQVzz/h, for the isotope's tabulated quadrupole moment Q (Stone, IAEA, INDC(NDS)-0833, 2021, and for Bi arXiv:2503.19488). The gradients are calculated with harder PAW data than usual, which can change the gradients at elements other than Bi by about a tenth.", "Spin–orbit coupling is left out, which can move the gradients at and beside Bi. In our tests it moved some heavy elements' by next to nothing, and Bi's in Bi₂Se₃ by over half.", "The remaining notes are on the crystal's structure and ground state.", "With spin–orbit coupling a gap in r²SCAN is usually too narrow, so it needn't be nearer the real one than the gap without."], "structure": {"cell": {"a": 5.847, "c": 7.436}, "sites": [["Bi", "3a", 0, 0, 0], ["Sc", "3a", 0, 0, 0.4091], ["O", "9b", 0.1545, 0.8455, 0.198]], "relaxed_in": "r²SCAN", "starting_structure": "a calculated one from the Open Quantum Materials Database"}, "values": {"sites": {"Bi": {"Vzz_1e21_V_per_m2": -68.9, "asymmetry": 0.0, "Vzz_axis": "along c", "isotope": "209Bi", "quadrupole_coupling_size_MHz": 704, "highest_NQR_line_MHz": 117}, "Sc": {"Vzz_1e21_V_per_m2": 2.32, "asymmetry": 0.0, "isotope": "45Sc", "quadrupole_coupling_size_MHz": 12.3, "highest_NQR_line_MHz": 2.64}, "O": {"Vzz_1e21_V_per_m2": 5.81, "asymmetry": 0.1, "isotope": "17O", "quadrupole_coupling_size_MHz": 3.59, "highest_NQR_line_MHz": 1.08}}}, "ground_state": {"method": "r²SCAN", "program": "dft", "energy_above_hull_meV_per_atom": 47, "magnetic_order": "none"}, "notes_on_the_results": {"notes": ["By Löwdin's projections, Bi's p orbital along the axis of Vzz holds 0.70 electrons, and the two across it 0.51 each on average. These counts move charge from anions to cations, so they compare only between sites with like neighbours, and to about 0.03 electron. In our tests an imbalance of under 0.2 electron followed the gradient poorly.", "The remaining notes are on the crystal's structure and ground state.", "Another structure of this formula, one from the Materials Project in space group C2/c, lies 22 meV per atom below the crystal.", "Without spin–orbit coupling, a wide gap in r²SCAN of an oxide of Bi is typically within about 10% of the measured edge of absorption."]}, "run_times": {"this_property": ["r²SCAN single point with electric field gradients (5 atoms, 9×9×9 k-mesh, 800 eV cutoff): 15 s on 4 vCPUs (AMD EPYC).", "r²SCAN single point (5 atoms, 9×9×9 k-mesh): 9 s on 4 vCPUs (AMD EPYC).", "Together these used 96 vCPU-seconds."]}}